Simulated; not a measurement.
{"film": "amorphous In–Zn oxide (In:Zn = 1:1)", "defect": "one added H", "method": "Plane-wave PAW DFT in VASP 6.6.1, with the potentials In_d, Ga_d_GW, Zn, O and H, at 450 eV, in a periodic amorphous cell of about 72 metal atoms, made self-consistent at the one k-point (¼, ¼, ¼). Each run begins with a rough one in PBEsol, which in a charged cell gives a BRMIX warning, as it starts from neutral atoms. Every run is a single point at a structure that r²SCAN relaxed in our DFT code, in a cell that a learned potential had quenched. A defect's structure is a minimum from a search about one site. It needn't be the lowest there, nor its charge the stable one. The cell has one defect for about 100 O, and a uniform background cancels any charge. Its O are matched to the perfect film's by the least movement, which also names any vacant site, and a distance from the defect is from the nearest of that site and its H. r²SCAN and LAK are meta-GGAs, and HSE06 is a screened hybrid. A hyperfine coupling, as ESR or ENDOR sees it, is between the cell's one unpaired electron and a nucleus, with the atoms at rest, scalar relativity and no spin–orbit coupling. It has an isotropic (Fermi contact) part and a dipolar one, and its principal values include both. The core's polarisation is included for O, and left out for the metals. The nuclear g-factors are 5.586 for ¹H, −0.758 for ¹⁷O, 1.231 for ¹¹⁵In, 1.344 for ⁶⁹Ga and 0.350 for ⁶⁷Zn, from PySCF's table. An atom's spin is that within its own sphere, so the atoms' spins add up to less than one, and H's small sphere holds only about 37% of a neutral H atom's. The spread is the share of the atoms over which the spin lies, by the participation ratio of their spins' sizes. The pattern's standard deviation is that in field of all the ESR lines together, resolved splittings included, from the couplings of all the cell's In, Ga and H, taken as those isotopes, over all directions, at a g of 2 and in a much greater field. It isn't one line's width, and where one nucleus gives most of it, ESR may see separate lines. In, Ga and Zn count as bonded to O within 2.65, 2.35 and 2.5 Å, and to H within 2.45, 2.2 and 2.25, and H to O within 1.3.", "film's_making": "The film is modelled by 7 cubic, periodic and stoichiometric cells of 162 atoms, with no surface and no hydrogen of their own. A learned potential cooled each from a melt, at 10 K/ps from 1,900 to 700 K, at no pressure. 5 more of this film's cells were dropped for beginning to crystallise. r²SCAN relaxed the cells to zero pressure, though a cube keeps a shear stress of about 1 GPa, and aged them: it put a vacancy (neutral, and +2) or a proton at each O, or a hydride beside each metal atom, relaxed, undid that and relaxed again, and kept any form that was over 0.04 eV lower with no O–O or metal–metal bond. A wider search can still find lower ones. A sputtered or ALD film isn't made so, and its structure may differ.", "known_errors": "Such a form is almost never the stable one, and many sites have none. Of about 2,100, 99% lay over the mean of the two neighbouring charges in HSE06, and a neutral H atom by 1.7 to 3.2 eV. In eight small radicals in r²SCAN, each element's largest principal values were on average within 3% of those of PySCF with all electrons. In another, whose spin lies in a p orbital of O, r²SCAN's isotropic part there was 50% too large, and HSE06's 4%. At a Zn with spin in its d shell, the core's term that is left out can exceed the isotropic coupling. In six defects' cells in r²SCAN, four k-points moved the largest isotropic coupling by at most 3%, though in three the gap closed, so a larger cell, which wasn't tried, might not hold the electron so. LAK's and HSE06's values are at r²SCAN's structure, and would differ at their own. No second code has repeated a film.", "lab_check": "Against the largest principal values at ten nuclei, of interstitial Zn in ZnSe, H in CaF₂, muonium in MgO and the radicals ZnH, GaO and InO, HSE06's median miss was 5%, with eight within 30%, which passes our bars of 15% and three quarters. r²SCAN's was 5%, and LAK's 6%. But the only Ga and In among them, in GaO and InO, were 46 and 68% too small in HSE06, 30 and 44% in r²SCAN, and 10 and 12% in LAK. We found no measured coupling of a vacancy, or in a film.", "series": "Hyperfine couplings: added H atoms in amorphous In–Zn oxide (In:Zn = 1:1)", "cell": {"name": "cell 6, site 132", "atoms_with_no_defect": "In36 Zn36 O90", "side_Å": 12.78, "film's_density_g/cm³": 6.32}, "charge": "0", "hydrogen_is": "H on metal", "electrons": "one fewer than O²⁻, OH⁻, H⁻ and H₂ need, as with a neutral H atom or a hole on O", "energy_over_the_mean_of_the_two_neighbouring_charges'_forms_(at_−1,_the_one_that_was_searched_as_H⁻_on_metal)_in_HSE06_in_dft,_which_is_positive_if_this_form_is_never_the_stable_one_eV": 2.07, "spin's_spread": {"r²SCAN": 0.045, "LAK": 0.046, "HSE06": 0.035}, "atom_with_the_most_spin_in_its_sphere": {"r²SCAN": "O 112", "LAK": "O 112", "HSE06": "H 162"}, "nuclei,_which_are_any_H_and_the_atoms_with_the_most_spin_or_contact_density": [{"nucleus": "¹H of atom 162", "neighbours_(and_how_many_O_each_metal_has)": "Zn at 1.82 Å (4 O), Zn at 1.82 Å (4 O); nearest O at 2.35 and 2.65 Å", "spin_in_s,_p_and_d": {"r²SCAN": "0.188 0.000 0.000", "LAK": "0.185 0.000 0.000", "HSE06": "0.223 0.000 0.000"}, "isotropic_coupling_MHz": {"HSE06": 844}, "principal_values_MHz": {"HSE06": [842, 844, 846]}}, {"nucleus": "¹⁷O of atom 112", "neighbours_(and_how_many_O_each_metal_has)": "Zn at 2.01 Å (4 O), Zn at 2.03 Å (4 O), Zn at 2.09 Å (4 O), In at 2.24 Å (5 O)", "from_the_defect_Å": 2.35, "in_the_perfect_film": "Zn at 1.99 Å (4 O), Zn at 2.05 Å (4 O), Zn at 2.06 Å (4 O), In at 2.26 Å (5 O)", "moved_from_there_Å": 0.16, "spin_in_s,_p_and_d": {"r²SCAN": "0.007 0.182 0.000", "LAK": "0.007 0.191 0.000", "HSE06": "0.008 0.204 0.000"}, "isotropic_coupling_MHz": {"HSE06": -50}, "principal_values_MHz": {"HSE06": [-12, -12, -126]}}, {"nucleus": "¹⁷O of atom 141", "neighbours_(and_how_many_O_each_metal_has)": "Zn at 1.97 Å (4 O), Zn at 1.99 Å (5 O), In at 2.21 Å (6 O), In at 2.29 Å (6 O)", "from_the_defect_Å": 2.65, "in_the_perfect_film": "Zn at 1.95 Å (4 O), Zn at 2.00 Å (5 O), In at 2.20 Å (6 O), In at 2.35 Å (6 O)", "moved_from_there_Å": 0.06, "spin_in_s,_p_and_d": {"r²SCAN": "0.002 0.069 0.000", "LAK": "0.003 0.071 0.000", "HSE06": "0.002 0.063 0.000"}, "isotropic_coupling_MHz": {"HSE06": -15.8}, "principal_values_MHz": {"HSE06": [-3.8, -3.9, -39.7]}}, {"nucleus": "⁶⁷Zn of atom 46", "neighbours": "O at 2.03, 2.05, 2.06 and 2.08 Å; H at 1.82 Å; nearest metal Zn at 2.97 Å", "from_the_defect_Å": 1.82, "in_the_perfect_film": "O at 1.99, 2.02, 2.03 and 2.06 Å; nearest metal Zn at 2.92 Å", "moved_from_there_Å": 0.17, "spin_in_s,_p_and_d": {"r²SCAN": "-0.009 0.007 0.053", "LAK": "-0.009 0.005 0.055", "HSE06": "-0.010 0.008 0.047"}, "isotropic_coupling_MHz": {"HSE06": -46.7}, "principal_values_MHz": {"HSE06": [-34.7, -46.2, -59.1]}}, {"nucleus": "⁶⁷Zn of atom 55", "neighbours": "O at 1.97, 1.97, 2.03 and 2.09 Å; H at 1.82 Å; nearest metal In at 2.90 Å", "from_the_defect_Å": 1.82, "in_the_perfect_film": "O at 1.93, 1.95, 2.01 and 2.06 Å; nearest metal In at 2.86 Å", "moved_from_there_Å": 0.19, "spin_in_s,_p_and_d": {"r²SCAN": "-0.010 -0.005 0.060", "LAK": "-0.011 -0.006 0.064", "HSE06": "-0.011 -0.003 0.050"}, "isotropic_coupling_MHz": {"HSE06": -48.3}, "principal_values_MHz": {"HSE06": [-35.0, -52.7, -57.1]}}, {"nucleus": "¹¹⁵In of atom 10", "neighbours": "O at 2.06, 2.14, 2.15, 2.22 and 2.24 Å; nearest metal Zn at 2.90 Å", "from_the_defect_Å": 3.84, "in_the_perfect_film": "O at 2.06, 2.13, 2.14, 2.23 and 2.26 Å; nearest metal Zn at 2.86 Å", "moved_from_there_Å": 0.05, "spin_in_s,_p_and_d": {"r²SCAN": "-0.003 -0.002 0.002", "LAK": "-0.003 -0.002 0.002", "HSE06": "-0.003 -0.002 0.002"}, "isotropic_coupling_MHz": {"HSE06": -72.4}, "principal_values_MHz": {"HSE06": [-70.4, -72.7, -73.9]}}, {"nucleus": "¹¹⁵In of atom 9", "neighbours": "O at 2.09, 2.09, 2.11, 2.23, 2.29 and 2.59 Å; nearest metal Zn at 2.89 Å", "from_the_defect_Å": 4.53, "in_the_perfect_film": "O at 2.10, 2.11, 2.15, 2.24, 2.28 and 2.35 Å; nearest metal Zn at 2.87 Å", "moved_from_there_Å": 0.04, "spin_in_s,_p_and_d": {"r²SCAN": "-0.001 0.000 0.001", "LAK": "-0.001 0.000 0.001", "HSE06": "-0.001 0.000 0.001"}, "isotropic_coupling_MHz": {"HSE06": -23.5}, "principal_values_MHz": {"HSE06": [-21.9, -24.2, -24.4]}}], "ESR_pattern's_standard_deviation_mT": {"whole": {"r²SCAN": 15.8, "LAK": 15.5, "HSE06": 17.2}, "without_the_nucleus_that_adds_most": {"r²SCAN": 9.1, "LAK": 9.0, "HSE06": 8.2}}, "run_times": ["r²SCAN single point with spin, and hyperfine couplings, in VASP (163 atoms): 1,488 s on 16 vCPUs (Intel Xeon).", "LAK single point with spin, and hyperfine couplings, in VASP (163 atoms): 1,923 s on 16 vCPUs (AMD EPYC).", "HSE06 single point with spin, and hyperfine couplings, in VASP (163 atoms): 3,372 s on 32 vCPUs (AMD EPYC)."]}